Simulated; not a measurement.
{"formula": "Rb2FeTe2", "space_group": "Ibam", "property": "magnetic ground state among collinear orders", "method": {"name": "r²SCAN+rVV10", "program": "dft", "known_error": "On insulators without a U in our tests, it told rightly whether a magnet has a net moment or is an antiferromagnet in 124 of 135, missed measured ordered moments by 0.4 μB on average, and gave an order to 9 of 22 that really have none. Its competing phases and elements may have used any of our builds. Put on one zero, their energies agreed within 0.13 meV per atom in nine of ten, but about one magnetic run in fifty ended in another state."}, "notes": ["The moments are spins alone, and a site's is that within a sphere whose radius is about 0.4 of its atom's shortest bond.", "The values with spin–orbit coupling rest on a further run, with no atom moved and the spins started along c. All the others leave it out.", "Without a U, the gap in r²SCAN+rVV10 of a compound with moments on an open d shell can be several times too narrow.", "r²SCAN puts the magnetic metals Cr, Fe and Co too low in energy beside many of their compounds, so this crystal's energy above the hull may be too high."], "caution": "Some of these results are doubtful; see the notes after them.", "structure": {"cell": {"a": 7.583, "b": 14.556, "c": 6.778}, "sites": [["Rb", "8j", 0.1736, 0.3556, 0], ["Fe", "4a", 0, 0, 0.25], ["Te", "8j", 0.1873, 0.1026, 0]], "relaxed_in": "r²SCAN+rVV10", "starting_structure": "a calculated one from the Open Quantum Materials Database"}, "values": {"magnetic_order": "antiferromagnetic", "kind_of_order_is_decided_in_this_method": true, "net_moment_μB_per_formula_unit": 0.0, "site_moments_μB": {"Fe": [3.39, -3.39], "Te": [0.09, -0.09]}, "with_spin_orbit": {"sizes_of_spin_moments_μB": {"Fe": 3.38}}, "without_it_on_the_same_k_points": {"sizes_of_spin_moments_μB": {"Fe": 3.39}}, "list_of_orders": [{"order": "the ground state's order (spins opposed in none of the Fe–Fe pairs at 3.39 Å, none at 7.58 Å and all at 8.21 Å)", "energy_meV_per_magnetic_atom": -3.0}, {"order": "spins opposed in none of the Fe–Fe pairs at 3.39 Å, all at 7.58 Å and half at 8.21 Å", "energy_meV_per_magnetic_atom": -2.3}, {"order": "parallel spins", "energy_meV_per_magnetic_atom": 0}, {"order": "spins opposed in half of the Fe–Fe pairs at 3.39 Å, none at 7.58 Å and half at 8.21 Å", "energy_meV_per_magnetic_atom": 145}, {"order": "spins opposed in all of the Fe–Fe pairs at 3.39 Å, none at 7.58 Å and all at 8.21 Å", "energy_meV_per_magnetic_atom": 150}]}, "ground_state": {"method": "r²SCAN+rVV10", "program": "dft", "energy_above_hull_meV_per_atom": 16}, "notes_on_the_results": {"notes": ["By their coarse meshes of k-points, the list's energies can be several meV off.", "Spins are parallel out to 7.58 Å, and opposed in all of the Fe–Fe pairs at 8.21 Å and in none at 8.31 Å. The spins form alternating (010) layers, 7.3 Å apart.", "This is the lowest state found from nine collinear starts. The list's distances and energies, per Fe, are from rougher runs with fewer k-points, on the structure relaxed from parallel spins. With the full k-points, and relaxed only where that promised a gain, this state lies 2.2 meV per Fe below parallel spins. Relaxing this order promised next to no gain, so its structure is the one to which the parallel start relaxed. The list leaves out further states, from +146 up."]}}